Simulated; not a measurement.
{"formula": "CuAl3As2Se2", "space_group": "P-4m2", "property": "surface energy and band edges", "of": {"face": "(0 0 1)", "termination": "half a plane of Cu, with Se at 1.38 Å beneath it as cut"}, "method": {"name": "r²SCAN on a slab, with HSE06 for the band edges that are marked so", "program": "dft", "known_error": "In our tests on ten faces, ionisation energies were on average 0.4 eV off in HSE06 and 0.8 in r²SCAN, and up to 1.1 and 1.7 too low (MgO), and seven faces' affinities 0.3 and 0.4 eV off on average, and up to 0.9 and 1.2; the surface energy is untested."}, "notes": ["The cut leaves half of one plane on each side, and a face that ends in a whole plane can have very different values.", "The cut breaks 12.7 Cu–Se (2.42 Å) bonds per nm², for the two new faces together.", "The slab is bare and stoichiometric. A learned potential (PET-OMat) chose its cut and starting positions, from which r²SCAN relaxed it, with its middle held. A reconstruction may have been missed.", "The remaining notes are on the crystal's structure and ground state.", "r²SCAN puts Cu's and Ag's filled d levels too high, so such a compound's gap is typically 0.6 to 1.1 eV too narrow, and can close."], "caution": "Some of these results are doubtful; see the notes after them.", "structure": {"cell": {"a": 3.972, "c": 11.271}, "sites": [["Cu", "1a", 0, 0, 0], ["Al", "1d", 0, 0, 0.5], ["Al", "2f", 0.5, 0.5, 0.2469], ["As", "2g", 0, 0.5, 0.3728], ["Se", "2g", 0, 0.5, 0.8779]], "relaxed_in": "r²SCAN", "starting_structure": "a calculated one, made by putting other elements into a structure from the Materials Project or the Crystallography Open Database and relaxing it with the learned potential PET-OMat", "slab": {"atoms": 32, "thickness_A": 22.5, "surface_cell": {"a": 5.62, "b": 5.62, "gamma": 90.0}}}, "values": {"surface_energy_J_per_m2": 0.32, "ionisation_energy_eV": 4.89, "electron_affinity_eV": 3.49, "ionisation_energy_hse06_eV": 5.45, "electron_affinity_hse06_eV": 3.42, "gap_at_face_eV": 1.4, "tensile_surface_stress_averaged_over_directions_N_per_m": 0.0, "outer_atoms_move_out_from_slab_middle_A": {"Cu": -1.21}}, "ground_state": {"method": "r²SCAN", "program": "dft", "energy_above_hull_meV_per_atom": 10, "magnetic_order": "none"}, "notes_on_the_results": {"notes": ["Relaxing moves Cu atoms by up to 1.2 Å, so the values are of a face that has rearranged, and may no longer end as it was cut."]}, "run_times": {"this_property": ["The learned potential PET-OMat, first guess at the structure, which DFT may not use (8 atoms): 15 s on 4 vCPUs (Intel Xeon).", "The learned potential PET-OMat, screening and relaxations of candidate slabs, 2 runs (at most 128 atoms): 48 s (1 face) and 4.0 min (14 faces) on 16 vCPUs.", "r²SCAN relaxation in a fixed cell (16 atoms, 9 k-points, cell with vacuum, 4 steps): 14 s on 4 vCPUs (Intel Xeon 6975P-C).", "r²SCAN relaxation in a fixed cell, 3 runs (cell with vacuum): from 16 s (32 atoms, 9 k-points, 4 steps) to 98 s (72 atoms, 8 k-points, 5 steps) on 16 vCPUs (AMD EPYC), summing to 2.9 min.", "r²SCAN single point, 5 runs: from 12 s (16 atoms, 9 k-points, cell with vacuum) to 49 s (32 atoms, 16 k-points, cell with vacuum) on 4 vCPUs, summing to 2.2 min.", "r²SCAN single point, 3 runs (cell with vacuum): from 34 s (48 atoms, 6 k-points) to 69 s (72 atoms, 10 k-points) on 16 vCPUs (AMD EPYC), summing to 2.6 min.", "r²SCAN single point with band energies, 2 runs (cell with vacuum): 23 s (32 atoms, 16 k-points, bands at 17 k-points) and 3.3 min (72 atoms, 10 k-points, bands at 18 k-points) on 16 vCPUs (AMD EPYC).", "r²SCAN single point with band energies, 2 runs (8 atoms, bands at 1 k-point): 7 s (36 k-points) and 12 s (147 k-points) on 4 vCPUs (AMD EPYC).", "HSE06 single point with band energies (8 atoms, 147 k-points, bands at 3 k-points): 36 s on 16 vCPUs (AMD EPYC).", "HSE06 single point (16 atoms, 9 k-points, cell with vacuum): 76 s on 16 vCPUs (AMD EPYC).", "HSE06 single point, unfinished (48 atoms, 6 k-points, cell with vacuum): 5.0 h on 16 vCPUs (AMD EPYC).", "Together these used 84 vCPU-hours.", "These runs were for 2 cuts of its faces together."]}}